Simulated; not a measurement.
{"formula": "Ca3Al2O6", "space_group": "I4/mmm", "property": "Seebeck coefficient against doping and temperature", "of": {"carriers": "electrons"}, "method": {"name": "Boltzmann equation at a constant relaxation time, on r²SCAN's bands with spin–orbit coupling", "program": "The DFT code and BoltzTraP2 26.3.1", "known_error": "In our only tests with gaps over 1 eV in r²SCAN, on three oxides and TiCoSb, whose gaps reach 2.2 eV, it fell short of all 14 measured coefficients, typically by a third. Our checks add no k-points between the lines that a note describes, so a value can occasionally be off by several times what they show, above all where many bands cross near an edge, as in a supercell."}, "notes": ["Each mass is that of one parabolic band with as many electrons and the same conductivity or Seebeck coefficient.", "The values without an axis are for grains of all orientations side by side.", "While one sign of carrier conducts, the coefficient depends on how the relaxation time changes with energy, and not on its length. The second set of values has scattering in proportion to the density of states, which in doped crystals missed measurements by more, nearly always falling short, and sometimes had the wrong sign.", "The highest power factor is sought among the dopings of 10¹⁷ to 10²¹ per cm³ that give the coefficient the carriers' own sign, and leave the Fermi level within 0.5 eV of the gap.", "Doping only moves the Fermi level in the static crystal's bands, which is crude at 10²¹ per cm³. Phonon drag and polarons are left out, and whether the crystal can be so doped or so heated isn't calculated.", "The remaining notes are on the crystal's structure and ground state.", "The gap in r²SCAN is typically 20 to 30% too narrow, by our tests."], "structure": {"cell": {"a": 3.655, "c": 18.892}, "sites": [["Ca", "2a", 0, 0, 0], ["Ca", "4e", 0, 0, 0.1829], ["Al", "4e", 0, 0, 0.3975], ["O", "4e", 0, 0, 0.3031], ["O", "8g", 0, 0.5, 0.0832]], "relaxed_in": "r²SCAN", "starting_structure": "a calculated one from the Open Quantum Materials Database"}, "values": {"net_doping_per_cm3": [1e+18, 1e+19, 1e+20, 1e+21], "seebeck_coefficient_microvolt_per_K": {"300 K": [-495, -306, -162, -46], "600 K": [-630, -434, -247, -85], "900 K": [-687, -489, -295, -116]}, "seebeck_coefficient_with_scattering_by_density_of_states_microvolt_per_K": {"300 K": [-392, -200, -50, -37], "600 K": [-522, -326, -153, -68], "900 K": [-604, -407, -222, -92]}, "seebeck_coefficient_by_axis_microvolt_per_K": {"a": {"300 K": [-504, -315, -170, -49], "600 K": [-639, -442, -254, -89], "900 K": [-694, -496, -301, -119]}, "c": {"300 K": [-452, -261, -110, 11], "600 K": [-562, -365, -178, -3], "900 K": [-608, -410, -214, -20]}}, "conductivity_over_relaxation_time_1e18_per_ohm_m_s": {"300 K": [0.037, 0.36, 3.0, 23], "600 K": [0.028, 0.28, 2.7, 23], "900 K": [0.025, 0.25, 2.5, 22]}, "conductivity_over_relaxation_time_by_axis_1e18_per_ohm_m_s": {"a": {"300 K": [0.045, 0.45, 4.0, 33], "600 K": [0.038, 0.38, 3.6, 33], "900 K": [0.035, 0.35, 3.5, 32]}, "c": {"300 K": [0.02, 0.19, 1.2, 3.2], "600 K": [0.0096, 0.094, 0.78, 2.8], "900 K": [0.0061, 0.06, 0.54, 2.3]}}, "fermi_level_above_the_conduction_band_bottom_eV": {"300 K": [-0.07, -0.01, 0.07, 0.23], "600 K": [-0.23, -0.11, 0.02, 0.22], "900 K": [-0.41, -0.23, -0.04, 0.21]}, "conductivity_mass_in_electron_masses": {"300 K": [0.77, 0.79, 0.93, 1.2], "600 K": [0.99, 1.0, 1.0, 1.2], "900 K": [1.1, 1.1, 1.1, 1.3]}, "seebeck_mass_in_electron_masses": {"300 K": [1.0, 1.1, 1.5, 1.5], "600 K": [1.4, 1.5, 1.5, 1.5], "900 K": [1.5, 1.5, 1.5, 1.4]}, "highest_power_factor_over_relaxation_time_1e10_W_per_m_K2_s": {"300 K": 8.9, "600 K": 21, "900 K": 32}, "doping_at_that_power_factor_per_cm3": {"300 K": 2e+20, "600 K": 4e+20, "900 K": 5e+20}, "seebeck_coefficient_at_that_power_factor_microvolt_per_K": {"300 K": -122, "600 K": -152, "900 K": -161}, "gap_of_these_bands_eV": 3.21}, "ground_state": {"method": "r²SCAN", "program": "dft", "energy_above_hull_meV_per_atom": 42, "magnetic_order": "none"}, "notes_on_the_results": {"notes": ["The bands have a gap of 3.21 eV, against a gap of 3.21 eV without spin–orbit coupling.", "Within 0.3 eV of their bottom, the conduction bands have minima at Γ (one valley) and at the zone-boundary point k = (0.5, 0.5, 0) (one valley, 0.08 eV higher). Here k is in the reciprocal axes of the conventional cell. Valleys with a barrier of under 15 meV between them count as one. Where two bands cross, the interpolation can make the crossing look like a valley.", "The sums count the calculated bands' states within 1.2 eV of the band edges, with BoltzTraP2's limit on the Fermi function's argument (fd._FD_XMAX) set to 60. For the second set, our script finds the mean squared velocity at each energy in bins of 0.005 meV, on up to eight randomly shifted k-meshes.", "BoltzTraP2 interpolated the bands from 366 k-points that symmetry leaves distinct, and misses further points near the edges by about 1 meV. The crystal's lattice planes lie up to 9.4 Å apart, so each k-point near a band edge was put on a line of 16 across the zone, at right angles to those planes. As a check, the sums were repeated with lines of half as many, and with a Fourier series that is smoother from one line to the next, each time with other random shifts. That changes the given tables of Seebeck coefficients and conductivities by 1% or less, with a coefficient's size taken as at least 86 μV/K and at most 500."]}, "run_times": {"this_property": ["r²SCAN+SOC single point with band energies, 3 runs (11 atoms, 100 k-points): from 11 s (bands at 42 k-points) to 13 s (bands at 71 k-points) on 16 vCPUs (AMD EPYC), summing to 36 s.", "r²SCAN+SOC single point with band energies, 2 runs (11 atoms, 100 k-points): 96 s (bands at 126 k-points) and 2.0 min (bands at 125 k-points) on 4 vCPUs (Intel Xeon).", "BoltzTraP2, band interpolation and Boltzmann transport, 3 runs (11 atoms, 4 bands): from 21 s to 25 s (both of those: 366 irreducible k-points) on 4 vCPUs (AMD EPYC), summing to 70 s.", "BoltzTraP2, band interpolation and search for valleys (11 atoms, 4 bands, 121 irreducible k-points): 4 s on 4 vCPUs (Intel Xeon).", "Together these used 29 vCPU-minutes."]}}